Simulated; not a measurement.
{"formula": "Cr2ZrO8", "space_group": "P-3m1", "property": "lattice thermal conductivity", "of": {"temperature_K": 600}, "method": {"name": "the phonons' Boltzmann equation by relaxation times, with three-phonon and isotope scattering, and wave-like tunnelling between branches, on forces from r²SCAN+rVV10", "program": "The DFT code and phono3py 4.13, with our own scripts for the force constants", "known_error": "In our tests near 300 K, some in PBEsol, crystals that were too anharmonic for this method or had imaginary modes came out at 0.3 to 4 times the measured value."}, "notes": ["The crystal is taken as perfectly ordered, and any mixing of its elements on one kind of site, as in a solid solution, would usually lower the conductivity, and greatly if their masses differ widely.", "An element's sites are numbered in the order in which the structure lists them.", "Wavevectors q are in the reciprocal axes of the conventional cell.", "The remaining notes are on the crystal's structure and ground state.", "The gap in r²SCAN+rVV10 is typically 20 to 30% too narrow, by our tests."], "caution": "Some of these results are doubtful; see the notes after them.", "values": {"conductivity_W_per_m_K": null}, "structure": {"cell": {"a": 5.708, "c": 5.334}, "sites": [["Cr", "2d", "1/3", "2/3", 0.3172], ["Zr", "1a", 0, 0, 0], ["O", "2d", "1/3", "2/3", 0.6112], ["O", "6i", 0.1739, 0.8261, 0.2183]], "relaxed_in": "r²SCAN+rVV10", "starting_structure": "a guess, made by putting other elements into another crystal's structure, and relaxing or resizing it with learned potentials"}, "ground_state": {"method": "r²SCAN+rVV10", "program": "dft", "energy_above_hull_meV_per_atom": 0, "magnetic_order": "none"}, "notes_on_the_results": {"notes": ["The conductivity isn't settled, since the fitted force constants give imaginary phonons, among them one of 12i cm⁻¹ at q = (1/12, 0, 0) (in the Brillouin zone of P-3m1), with 75% of its kinetic energy on O (63% on O2 and 12% on O1) and 15% on Cr, which may be the fit's error or a real instability.", "With the imaginary modes simply left out, phono3py gives 1.6 W/(m K) at 600 K, as a mean over directions, with principal values from 1.1 to 1.8. That is by relaxation times and tunnelling, and without four-phonon scattering. It may be far off, and counts as no value. In our test in DFT, five real crystals with modes of up to 110i cm⁻¹ came out at 0.3 to 1.9 times their measured conductivities.", "Its harmonic spectrum, by frozen waves, leaves it unsettled whether any mode is imaginary. The lowest came out at 3i cm⁻¹ at Γ."]}, "run_times": {"this_property": ["Drawing of randomly displaced supercells: 1 s on 4 vCPUs (AMD EPYC).", "r²SCAN+rVV10 single point, 26 runs: from 15 s to 21 s (both of those: 33 atoms, 12 k-points) on 4 vCPUs (AMD EPYC), summing to 7.7 min.", "r²SCAN+rVV10 single point, 70 runs: from 6 s (55 atoms, 6 k-points) to 14 s (55 atoms, 12 k-points) on 16 vCPUs (AMD EPYC), summing to 12 min.", "r²SCAN DFPT permittivity and Born charges with their ground state (11 atoms, 5×5×5 k-mesh, further k-points of its own for the field's response): 10 s on 16 vCPUs (AMD EPYC).", "phono3py, harmonic phonons, after a fit of force constants to given forces (11 atoms, 891 q-points): 29 s on 16 vCPUs (AMD EPYC).", "phono3py, phonon Boltzmann transport by relaxation times with three-phonon scattering, after a fit of force constants to given forces (11 atoms, 891 q-points): 2.3 min on 16 vCPUs (AMD EPYC).", "Together these used 4.4 vCPU-hours."]}}